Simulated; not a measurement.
{"formula": "CaBi(BF4)F6", "space_group": "P2_1/c", "property": "band gap under pressure", "method": {"name": "r²SCAN, from cells of slightly less and more volume with the shape and atoms relaxed, at 0 K", "program": "dft", "known_error": "In our tests of r²SCAN on nine mostly stiff crystals without moments, the gap's dE/d ln V was on average 1.0 eV from the measured one and its dE/dP 7 meV per GPa, though a soft crystal's error per GPa can be many times that."}, "notes": ["The slopes leave out spin–orbit coupling, which can change them.", "The remaining notes are on the crystal's structure and ground state.", "The gap of a halide in r²SCAN is typically 25 to 35% too narrow, by our tests."], "caution": "Some of these results are doubtful; see the notes after them.", "structure": {"cell": {"a": 8.467, "b": 9.575, "c": 8.942, "beta": 92.82}, "sites": [["Ca", "4e", 0.1785, 0.0243, 0.2815], ["Bi", "4e", 0.3318, 0.0616, 0.7364], ["B", "4e", 0.0582, 0.7327, 0.5024], ["F", "4e", 0.0171, 0.1514, 0.1097], ["F", "4e", 0.0565, 0.1954, 0.4195], ["F", "4e", 0.0931, 0.0558, 0.7067], ["F", "4e", 0.1447, 0.6452, 0.6006], ["F", "4e", 0.1597, 0.6705, 0.9399], ["F", "4e", 0.3235, 0.2278, 0.2312], ["F", "4e", 0.3201, 0.0732, 0.9568], ["F", "4e", 0.3393, 0.068, 0.5113], ["F", "4e", 0.3381, 0.6438, 0.2382], ["F", "4e", 0.4295, 0.5686, 0.7497]], "relaxed_in": "r²SCAN", "starting_structure": "a guess, made by putting other elements into another crystal's structure, and relaxing or resizing it with learned potentials"}, "values": {"gap_slope_with_pressure_meV_per_GPa": null, "gap_slope_with_log_volume_eV": null, "least_direct_gap_slope_with_log_volume_eV": null, "hydrostatic_bulk_modulus_GPa": 29.5}, "ground_state": {"method": "r²SCAN", "program": "dft", "energy_above_hull_meV_per_atom": 0, "band_gap_eV": 3.64, "band_gap_with_spin_orbit_eV": 3.67, "magnetic_order": "none"}, "notes_on_the_results": {"notes": ["With 2% less and more volume (steps of 0.02 in ln V), and the shape and atoms relaxed, the pressure changes by +0.56 and −0.62 GPa, which is a bulk modulus of 29.5 GPa. Each 1% of volume changes a by 0.27%, b by −0.03% and c by 0.79%, and the angles too.", "The r²SCAN gap changes by −8 meV when squeezed and by −2 meV when stretched. Those make no single slope. The squeezed side alone gives a dE/d ln V of 0.41 eV and the stretched side −0.08, and neither counts as a result.", "The least direct gap changes by −6 meV when squeezed and by −3 meV when stretched. Those make no single slope. The squeezed side alone gives a dE/d ln V of 0.28 eV and the stretched side −0.13, and neither counts as a result."]}, "run_times": {"this_property": ["r²SCAN relaxation in a fixed cell, 9 runs (52 atoms, 54 k-points): from 33 s (3 steps) to 2.3 min (5 steps) on 16 vCPUs, summing to 12 min.", "r²SCAN single point with band energies, 3 runs (52 atoms, 16 k-points): from 72 s (bands at 56 k-points) to 95 s (bands at 57 k-points) on 16 vCPUs (Intel Xeon), summing to 4.2 min.", "Together these used 4.3 vCPU-hours."]}}